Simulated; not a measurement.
{"formula": "K3Na2LiTeO6", "space_group": "Cc", "property": "Bader charges", "method": {"name": "r²SCAN, with Bader's analysis of the density", "program": "our DFT code", "known_error": "In our tests on over 100 crystals, our DFT code's and VASP's mean charges of an element differed by 0.01 e in the median, and by about 0.3 e at most, in perchlorates, where our DFT code's match a calculation with all the electrons."}, "notes": ["A Bader charge is not an oxidation state: in a salt it's usually smaller, and in an alloy it also counts how the atoms share the space.", "Our own script averages the atoms' charges, and gives any maximum of the density on a bond between two like atoms of a non-metal or metalloid to those atoms.", "The values leave out spin–orbit coupling.", "The remaining notes are on the crystal's structure and ground state.", "The gap in r²SCAN is typically 20 to 30% too narrow, by our tests."], "structure": {"cell": {"a": 9.238, "b": 11.909, "c": 6.761, "beta": 93.7}, "sites": [["K", "4a", 0, 0.0167, 0], ["K", "4a", 0.1476, 0.4598, 0.5343], ["K", "4a", 0.3294, 0.0485, 0.3464], ["Na", "4a", 0.0476, 0.2709, 0.8826], ["Na", "4a", 0.2443, 0.2854, 0.1854], ["Li", "4a", 0.1368, 0.2196, 0.5323], ["Te", "4a", 0.3892, 0.2426, 0.781], ["O", "4a", 0.0025, 0.3799, 0.1805], ["O", "4a", 0.0637, 0.1627, 0.2823], ["O", "4a", 0.2136, 0.1473, 0.7699], ["O", "4a", 0.2771, 0.3673, 0.878], ["O", "4a", 0.3323, 0.2874, 0.507], ["O", "4a", 0.4469, 0.1996, 0.0552]], "relaxed_in": "r²SCAN", "starting_structure": "a measured one from the Crystallography Open Database"}, "values": {"mean_charges_e": {"K": 0.83, "Na": 0.86, "Li": 0.88, "Te": 3.31, "O": -1.4}, "mean_basin_volumes_Å3": {"K": 19.2, "Na": 8.3, "Li": 2.9, "Te": 8.9, "O": 16.6}}, "ground_state": {"method": "r²SCAN", "program": "our DFT code", "energy_above_hull_meV_per_atom": 0, "magnetic_order": "none"}, "run_times": {"this_property": ["Our DFT code, r²SCAN single point with Bader charges (26 atoms, 96 k-points): 18 s on 16 vCPUs (AMD EPYC)."]}}